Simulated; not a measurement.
{"formula": "YRuRhSn", "space_group": "F-43m", "property": "Mössbauer parameters", "of": {"nucleus": "99Ru"}, "method": {"name": "r²SCAN", "program": "dft", "known_error": "In our tests its isomer shifts missed 11 measured ones by 0.06 mm/s on average, of a range of 1.9."}, "notes": ["The parameters are for atoms at rest. Velocities are for the γ ray of 89.4 keV.", "The isomer shift is against Ru metal, from the density at the nucleus by a straight line that is fitted to the measured shifts of 11 sites. Four of those are complex ions, which we calculated in salts of our own choice.", "The values leave out spin–orbit coupling."], "structure": {"cell": {"a": 6.576}, "sites": [["Y", "4a", 0, 0, 0], ["Ru", "4c", 0.25, 0.25, 0.25], ["Rh", "4d", 0.75, 0.75, 0.75], ["Sn", "4b", 0.5, 0.5, 0.5]], "relaxed_in": "r²SCAN", "starting_structure": "a calculated one from the Alexandria database"}, "values": {"sites": {"Ru": {"isomer_shift_mm_per_s": -0.72, "quadrupole_coupling_mm_per_s": 0}}}, "ground_state": {"method": "r²SCAN", "program": "dft", "energy_above_hull_meV_per_atom": 76, "magnetic_order": "none"}, "notes_on_the_results": {"notes": ["By Löwdin's projections, Ru's d orbitals hold 7.62 electrons. These counts move charge from anions to cations, so they compare only between sites with like neighbours, and to about 0.03 electron."]}, "run_times": {"this_property": ["r²SCAN single point with electric field gradients, 2 runs (4 atoms): 15 s (18×18×18 k-mesh) and 28 s (24×24×24 k-mesh) on 4 vCPUs (AMD EPYC).", "r²SCAN single point (4 atoms, 14×14×14 k-mesh): 12 s on 4 vCPUs (AMD EPYC).", "Together these used 3.7 vCPU-minutes."]}}